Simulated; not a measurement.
{"formula": "Sr2B2S5", "space_group": "P1", "property": "dielectric response", "method": {"name": "r²SCAN perturbation theory for the field, and r²SCAN+rVV10 finite displacements for the vibrations, at 0 K", "program": "dft", "known_error": "In our tests against measurements, in r²SCAN, electronic permittivities of main-group and closed-shell compounds were typically 4% too high (65 crystals), and static ones under 20 were 4% off (85, mostly measured at room temperature)."}, "notes": ["The indices and the reflectance, at normal incidence, hold well below the gap and above the vibrations, and the polarisability is by Clausius and Mossotti's relation. A single permittivity is a mean over directions, and the single index and the reflectance follow from the mean electronic permittivity. The principal indices are listed lowest first, and the birefringence is their spread.", "Tensors have x along a and y in the plane of a and b, and a Born tensor is that of the atom at its site's listed position, with a row for each direction of the field. An element's sites are numbered in the structure's order.", "The listed frequencies are harmonic, at Γ and transverse, with each degenerate set given once. Stability away from Γ wasn't calculated.", "The static permittivity is for a cell that keeps its shape, so it leaves out any part from a piezoelectric strain.", "The remaining notes are on the crystal's structure and ground state.", "The gap in r²SCAN+rVV10 is typically 20 to 30% too narrow, by our tests."], "structure": {"cell": {"a": 5.571, "b": 6.089, "c": 7.949, "alpha": 100.59, "beta": 106.74, "gamma": 113.4}, "sites": [["Sr", "1a", 0, 0, 0], ["Sr", "1a", 0.3558, 0.8007, 0.4307], ["B", "1a", 0.2128, 0.2669, 0.5973], ["B", "1a", 0.2888, 0.6614, 0.9748], ["S", "1a", -0.0006, 0.9701, 0.6177], ["S", "1a", -0.029, 0.4783, 0.0048], ["S", "1a", 0.3414, 0.2895, 0.4144], ["S", "1a", 0.3698, 0.5913, 0.7661], ["S", "1a", 0.5559, 0.971, 0.1396]], "relaxed_in": "r²SCAN+rVV10", "starting_structure": "a calculated one from the Alexandria database"}, "values": {"static_permittivity": 7.27, "electronic_permittivity": 3.94, "ionic_permittivity": 3.33, "refractive_index": 1.98, "principal_refractive_indices": [1.799, 2.02, 2.122], "birefringence": 0.323, "reflectance_below_the_gap": 0.109, "electronic_polarisability_Å3_per_formula_unit": 26.3, "static_permittivity_tensor": [[6.62, 0.22, -0.94], [0.22, 7.22, 0.41], [-0.94, 0.41, 7.96]], "electronic_permittivity_tensor": [[3.67, 0.2, -0.51], [0.2, 3.98, 0.22], [-0.51, 0.22, 4.17]], "born_charges_e": [{"site": "Sr1", "mean": 2.39, "tensor": [[2.44, -0.2, -0.19], [-0.18, 2.41, -0.24], [-0.03, 0.05, 2.33]]}, {"site": "Sr2", "mean": 2.4, "tensor": [[2.24, -0.22, -0.17], [-0.22, 2.45, -0.08], [-0.17, -0.32, 2.5]]}, {"site": "B1", "mean": 1.58, "tensor": [[0.59, 0.55, -0.95], [0.55, 2.33, 0.33], [-1.09, 0.4, 1.82]]}, {"site": "B2", "mean": 1.43, "tensor": [[1.37, 0.98, -0.75], [0.97, 1.1, 0.72], [-0.93, 0.56, 1.83]]}, {"site": "S1", "mean": -1.59, "tensor": [[-1.43, -0.44, 0.21], [-0.5, -2.07, 0.13], [0.27, 0.14, -1.27]]}, {"site": "S2", "mean": -1.54, "tensor": [[-1.53, -0.36, 0.29], [-0.31, -1.84, 0], [0.24, 0.02, -1.25]]}, {"site": "S3", "mean": -1.74, "tensor": [[-1.3, 0.1, 0.7], [0.06, -1.71, 0.18], [0.82, 0.15, -2.22]]}, {"site": "S4", "mean": -1.35, "tensor": [[-0.85, -0.14, 0.68], [-0.14, -1.21, -0.51], [0.59, -0.46, -2.0]]}, {"site": "S5", "mean": -1.58, "tensor": [[-1.54, -0.26, 0.17], [-0.23, -1.47, -0.53], [0.3, -0.53, -1.74]]}], "infrared_active_frequencies_cm-1": [66, 76, 95, 105, 118, 124, 134, 139, 151, 168, 177, 189, 212, 260, 316, 330, 418, 428, 478, 491, 763, 811, 902, 933], "permittivity_that_each_adds": [0.09, 0.03, 0.28, 0.47, 0.1, 0.29, 0.28, 0.39, 0.21, 0.33, 0.16, 0.25, 0.01, 0.03, 0.1, 0.01, 0.0, 0.0, 0.0, 0.0, 0.18, 0.0, 0.01, 0.11], "other_optical_frequencies_cm-1": [], "highest_polar_longitudinal_frequency_cm-1": 972}, "ground_state": {"method": "r²SCAN+rVV10", "program": "dft", "energy_above_hull_meV_per_atom": 80, "magnetic_order": "none"}, "notes_on_the_results": {"notes": ["Of the 3.33 that the ions add to the mean permittivity, 0.47 comes from the vibration at 105 cm⁻¹ (kinetic energy 56% S and 39% Sr), 0.39 from that at 139 cm⁻¹ (65% S and 30% Sr) and 0.33 from that at 168 cm⁻¹ (65% S and 31% Sr). The lowest vibration that adds 0.1 or more is at 95 cm⁻¹ (83% S and 12% Sr), and adds 0.28. The polar vibrations' mean frequency, weighted by what each adds and taken over inverse squares, is 136 cm⁻¹. That leaves out those under 76 cm⁻¹, which together add only 0.09.", "The lowest optical vibration's kinetic energy is 76% Sr and 23% S, and the highest one's 86% B and 14% S."]}, "run_times": {"this_property": ["r²SCAN+rVV10 finite-difference Γ-point phonons with their ground state (9 atoms, 75 k-points): 74 s on 16 vCPUs (AMD EPYC).", "r²SCAN DFPT permittivity and Born charges with their ground state (9 atoms, 75 k-points, further k-points of its own for the field's response): 9 s on 16 vCPUs (AMD EPYC).", "Together these used 22 vCPU-minutes."]}}